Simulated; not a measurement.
{"formula": "ScPdCuSn", "space_group": "F-43m", "property": "relaxed structure and formation energy", "method": {"name": "r²SCAN", "program": "dft", "known_error": "On alloys and other crystals with few anions or none in our tests, it missed measured formation enthalpies by 0.05 eV per atom and volumes by 1.5% on average. Its competing phases and elements may have used one too. Put on one zero, their energies agreed within 0.13 meV per atom in nine of ten, but about one magnetic run in fifty ended in another state."}, "notes": ["A learned potential took the relaxation's first steps, and DFT finished it. No distortion of lower symmetry was looked for, except any that an order of spins or orbitals brings, so the crystal may be unstable against one.", "The values with spin–orbit coupling rest on a further run, with no atom moved. All the others leave it out.", "The hull is built from a list of measured and predicted phases of these elements, in the same method. Most of those were relaxed by a learned potential and then loosely by DFT, which in a few left the potential's cell as it was.", "In our tests the cohesive energies of 22 transition metals missed by 0.4 eV per atom on average, and a compound carries its elements' errors in proportion.", "The states at the Fermi level are averaged over about 0.1 eV.", "The formation energy is relative to hcp Sc (ferromagnetic in r²SCAN, unlike the real metal; the moments lower that metal by about 40 meV per Sc atom), fcc Pd (ferromagnetic in r²SCAN, unlike the real metal; the moments lower that metal by about 10 meV per Pd atom), fcc Cu and grey Sn.", "Our list of phases has no other structure of this formula, so none was compared.", "r²SCAN puts grey tin, the reference for Sn, about 0.1 eV per atom too far below white tin, the metal (against the real difference in Mehl et al., arXiv:2010.07168). So a metal's formation energy can be about 0.1 eV too high for each Sn atom, as our fit to measured intermetallics also finds, with a wide scatter. That changes its energy above the hull only where elemental Sn is a competing phase."], "structure": {"cell": {"a": 6.465}, "sites": [["Sc", "4a", 0, 0, 0], ["Pd", "4c", 0.25, 0.25, 0.25], ["Cu", "4d", 0.75, 0.75, 0.75], ["Sn", "4b", 0.5, 0.5, 0.5]], "relaxed_in": "r²SCAN", "before_relaxation": {"source": "a calculated one from the Open Quantum Materials Database", "space_group": "F-43m", "cell": {"a": 6.517}, "sites": [["Sc", "4a", 0, 0, 0], ["Pd", "4c", 0.25, 0.25, 0.25], ["Cu", "4d", 0.75, 0.75, 0.75], ["Sn", "4b", 0.5, 0.5, 0.5]]}}, "values": {"formation_energy_eV_per_atom": -0.626, "energy_above_hull_meV_per_atom": 46, "cohesive_energy_eV_per_atom": 4.45, "band_gap_eV": 0.0, "states_at_fermi_level_per_eV_per_atom": 0.34, "unenhanced_sommerfeld_coefficient_mJ_per_K2_per_mol_of_atoms": 0.81, "density_g_per_cm3": 8.2, "volume_Å3_per_atom": 16.89, "magnetic_order": "none", "formation_energy_with_spin_orbit_eV_per_atom": -0.623, "band_gap_with_spin_orbit_eV": 0.0, "states_at_fermi_level_with_spin_orbit_per_eV_per_atom": 0.35, "dimensions_of_bonding": 3, "is_polar": false, "nearest_neighbours_Å": {"Pd–Sn": 2.8, "Sc–Cu": 2.8, "Sc–Pd": 2.8}, "neighbours": {"Sc": "4 Pd at 2.80 Å, 4 Cu at 2.80 Å and 6 Sn at 3.23 Å", "Pd": "4 Sn at 2.80 Å, 4 Sc at 2.80 Å and 6 Cu at 3.23 Å", "Cu": "4 Sc at 2.80 Å, 4 Sn at 2.80 Å and 6 Pd at 3.23 Å", "Sn": "4 Pd at 2.80 Å, 4 Cu at 2.80 Å and 6 Sc at 3.23 Å"}, "lowest_mixture_of_other_formulas": [{"formula": "ScPd2Sn", "space_group": "Fm-3m", "share_of_atoms": 0.5, "formation_energy_eV_per_atom": -0.888, "structure_is_from": "the Materials Project"}, {"formula": "ScCuSn", "space_group": "F-43m", "share_of_atoms": 0.375, "formation_energy_eV_per_atom": -0.607, "structure_is_by_analogy": true}, {"formula": "Cu", "share_of_atoms": 0.125}], "energy_above_that_mixture_meV_per_atom": 46}, "notes_on_the_results": {"notes": ["No lower state came from starting with parallel spins."]}, "run_times": {"relaxation_and_ground_state": ["The learned potential PET-MAD, first guess at the structure, which DFT may not use (4 atoms): 16 s on 4 vCPUs (AMD EPYC).", "r²SCAN single point, 4 runs (4 atoms): from 7 s (8×8×8 k-mesh, light settings) to 9 s (5×5×5 k-mesh, spin-polarised) on 4 vCPUs, summing to 32 s.", "r²SCAN relaxation, 2 runs (4 atoms): 9 s (8×8×8 k-mesh, 5 steps) and 26 s (15×15×15 k-mesh, 4 steps) on 4 vCPUs (Intel Xeon).", "r²SCAN single point with band energies (4 atoms, 9×9×9 k-mesh, bands at 132 k-points): 14 s on 4 vCPUs (AMD EPYC).", "r²SCAN single point with density of states (4 atoms, 13×13×13 k-mesh): 11 s on 4 vCPUs (AMD EPYC).", "r²SCAN+SOC single point with density of states (4 atoms, 13×13×13 k-mesh): 10 s on 16 vCPUs (AMD EPYC).", "Together these used 9.9 vCPU-minutes."]}}